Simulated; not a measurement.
{"material": "amorphous Ti₅₉La₄₁ oxide", "family": "optical oxide films and glasses", "design": {"base": "Ti", "second": "La", "second_percent": 41, "third": null, "third_percent": 0, "fourth": null, "fourth_percent": 0}, "nominal_atomic_percent": {"La": 14.67, "O": 64.22, "Ti": 21.11}, "method": "One cell of this glass, which learned potentials quenched from the melt and DFT then relaxed. One cell's values scatter about the glass's. Springs kept the hot anions from pairing. So fast a quench leaves more disorder than a real glass has, and the composition may really crystallise or unmix. VASP then calculated the cells in r²SCAN+rVV10 at one k-point, without spin. A learned potential proposes how the ions follow a strain or a field, and directions in which it slides are pinned. That can leave one cell's modulus a fifth too high. The moduli are Voigt's averages, an upper bound. Neighbours are counted within 1.32 times the cation's usual distance to its three nearest anions, and their means are over the cations. The mean bond length averages each kind of bond's median. The formation energy is from the elements' crystals and molecules, with no correction. The electrons' responses are plain r²SCAN's. The spectrum is of independent electrons on a finer mesh, with the empty bands raised by HSE06's shift. Tauc's line is fitted where α is 30,000 to 200,000 per cm, and no gap is given where it ends well below the cells' lowest transitions. The index is at 633 nm, from ε∞ in a finite field, with that spectrum's dispersion.", "check_against_measurements": {"summary": "Against measurements on dense films and bulk glasses of oxides and oxynitrides, this method's mean error, and its root-mean-square error in a change, were: density 1% low and 5% (45 cases); Young's modulus 18% low and 21% (29 cases); index 1% high and 3% (34 cases); dielectric constant κ 3% low and 37% (76 cases); Tauc gap 13% low and 23% (31 cases, and 1 with no value). Over amorphous materials of all sorts, they were 1% high and 2% for 50 bond lengths, and 1% high and 13% for 53 coordination numbers. No formation energy or thermal conductivity was compared.", "properties": {"density": {"bar": "met", "least_change_taken_as_resolved": "12%"}, "Young's modulus": {"bar": "missed, with an error in a change of 21% (23% among films), against a bar of 11% and 64% for predicting no change", "least_change_taken_as_resolved": "26%"}, "refractive index": {"bar": "missed, with an error in a change of 4.1% among films, against a bar of 3.5% and 19% for predicting no change", "least_change_taken_as_resolved": "7%"}, "dielectric constant κ": {"bar": "missed, with an error in a change of 37% (45% among films), against a bar of 15% and 90% for predicting no change", "least_change_taken_as_resolved": "57%"}, "Tauc gap": {"bar": "missed, with an error in a change of 23%, against a bar of 9% and 39% for predicting no change", "least_change_taken_as_resolved": "26%"}, "mean bond length": {"bar": "missed, with an error in a change of 2.7% among films, against a bar of 2% and 22% for predicting no change", "least_change_taken_as_resolved": "4%"}, "mean coordination number": {"bar": "missed, with an error in a change of 13% (15% among films), against a bar of 10% and 69% for predicting no change", "least_change_taken_as_resolved": "17%"}}}, "known_limit": "In the comparison with measurements, five of nine films with much La or Zr had a calculated κ of 1.6 to 1.8 times the measured one, though two of LaLuO₃ had a third too little. So a rise in κ that comes from adding either may not be real.", "atoms_in_the_cell": {"La": 14, "O": 63, "Ti": 21}, "density_g_per_cm3": 4.878, "youngs_modulus_gpa": 99.167, "mean_coordination": 6.286, "mean_bond_length_angstrom": 2.196, "formation_energy_ev_per_atom": -3.551, "bulk_modulus_gpa": 101.085, "shear_modulus_gpa": 37.1, "failures": [], "structure_from_the_learned_potential": {"cubic_cell_side_angstrom": 11.056, "positions_angstrom": {"La": [[0.966, 10.744, 8.562], [3.481, 0.784, 1.841], [4.63, 6.396, 5.89], [8.169, 1.962, 7.903], [2.35, 3.959, 4.17], [3.091, 7.817, 2.928], [0.119, 2.056, 0.228], [7.286, 1.94, 1.628], [6.485, 9.953, 4.942], [7.272, 6.797, 3.187], [4.134, 2.183, 6.894], [1.103, 7.33, 6.631], [8.075, 6.199, 7.458], [9.673, 1.791, 4.634]], "O": [[7.603, 4.165, 8.602], [7.096, 8.348, 1.337], [10.888, 10.552, 10.725], [2.307, 3.089, 1.009], [0.808, 5.129, 2.353], [0.082, 3.741, 4.665], [0.34, 4.949, 8.244], [9.418, 5.715, 3.348], [9.039, 1.519, 10.362], [1.935, 8.398, 0.634], [10.762, 9.072, 2.11], [5.546, 5.973, 8.418], [7.378, 2.38, 3.844], [2.984, 1.516, 4.292], [2.522, 6.283, 4.728], [2.743, 10.882, 10.714], [0.43, 7.838, 9.436], [0.509, 0.225, 4.664], [8.289, 5.803, 1.041], [1.08, 0.921, 1.987], [4.08, 3.977, 8.823], [10.974, 9.308, 6.629], [5.304, 9.499, 10.138], [5.496, 0.647, 0.374], [7.306, 10.936, 9.116], [8.318, 8.962, 3.599], [2.099, 5.654, 10.301], [6.823, 5.64, 5.426], [3.491, 5.426, 1.887], [7.868, 10.774, 0.83], [8.46, 0.152, 5.931], [10.102, 6.3, 6.104], [9.203, 8.868, 0.044], [9.586, 0.196, 2.733], [8.043, 8.507, 6.595], [2.259, 10.018, 3.313], [6.24, 4.731, 2.922], [5.224, 7.846, 4.068], [5.987, 2.203, 9.156], [10.403, 2.218, 7.031], [6.413, 2.534, 6.372], [7.295, 7.592, 9.542], [2.821, 9.186, 8.687], [4.467, 10.807, 5.6], [9.603, 10.6, 8.446], [2.739, 8.949, 5.865], [2.111, 3.358, 6.527], [2.94, 6.334, 7.617], [4.883, 2.643, 2.116], [4.196, 7.246, 10.154], [4.239, 9.331, 1.366], [4.51, 0.201, 8.207], [10.558, 6.837, 0.534], [8.602, 3.868, 5.642], [9.354, 6.169, 9.477], [5.912, 4.32, 0.067], [5.233, 8.521, 7.348], [9.538, 3.283, 1.826], [0.038, 4.457, 0.015], [6.058, 10.767, 2.747], [2.321, 0.351, 6.825], [4.666, 4.013, 5.16], [1.135, 2.108, 9.083]], "Ti": [[2.442, 11.026, 5.018], [8.56, 7.106, 10.873], [0.16, 8.574, 0.132], [5.58, 7.888, 9.112], [6.581, 3.694, 4.964], [0.738, 3.181, 7.678], [8.95, 10.763, 10.237], [10.005, 5.005, 1.66], [8.917, 9.619, 2.06], [3.309, 9.221, 10.64], [6.031, 9.859, 1.174], [3.565, 5.737, 9.121], [9.865, 4.961, 4.942], [9.254, 9.789, 6.813], [0.136, 5.945, 9.781], [5.946, 4.053, 9.325], [5.653, 0.364, 9.6], [1.897, 4.783, 0.925], [0.447, 10.64, 2.942], [3.791, 9.756, 7.153], [5.023, 4.341, 1.696]]}}, "structure_relaxed_by_dft": {"cubic_cell_side_angstrom": 11.045, "positions_angstrom": {"La": [[0.973, 10.762, 8.574], [3.478, 0.796, 1.812], [4.632, 6.374, 5.901], [8.169, 1.953, 7.904], [2.355, 3.958, 4.162], [3.104, 7.816, 2.963], [0.106, 2.068, 0.234], [7.304, 1.921, 1.611], [6.47, 9.949, 4.958], [7.266, 6.781, 3.193], [4.136, 2.174, 6.879], [1.106, 7.325, 6.6], [8.074, 6.197, 7.469], [9.666, 1.792, 4.613]], "O": [[7.584, 4.158, 8.576], [7.11, 8.298, 1.294], [10.868, 10.575, 10.726], [2.32, 3.096, 1.027], [0.808, 5.137, 2.361], [0.083, 3.737, 4.667], [0.324, 4.947, 8.244], [9.423, 5.727, 3.368], [9.004, 1.53, 10.372], [1.939, 8.371, 0.629], [10.749, 9.069, 2.117], [5.541, 5.98, 8.401], [7.366, 2.376, 3.825], [2.969, 1.533, 4.266], [2.513, 6.276, 4.731], [2.728, 10.855, 10.686], [0.421, 7.828, 9.436], [0.5, 0.217, 4.644], [8.293, 5.784, 1.061], [1.078, 0.949, 1.986], [4.091, 3.976, 8.779], [10.974, 9.305, 6.644], [5.304, 9.478, 10.127], [5.495, 0.619, 0.379], [7.302, 10.908, 9.102], [8.304, 8.953, 3.598], [2.093, 5.645, 10.294], [6.829, 5.631, 5.42], [3.489, 5.429, 1.914], [7.856, 10.738, 0.814], [8.452, 0.156, 5.918], [10.094, 6.278, 6.137], [9.208, 8.864, 0.011], [9.562, 0.216, 2.713], [8.024, 8.518, 6.622], [2.268, 10.028, 3.276], [6.237, 4.718, 2.915], [5.231, 7.831, 4.067], [5.98, 2.192, 9.176], [10.389, 2.213, 7.025], [6.409, 2.507, 6.357], [7.285, 7.595, 9.525], [2.802, 9.17, 8.651], [4.45, 10.81, 5.567], [9.599, 10.626, 8.431], [2.743, 8.935, 5.803], [2.107, 3.35, 6.53], [2.922, 6.337, 7.624], [4.899, 2.635, 2.105], [4.179, 7.252, 10.125], [4.232, 9.304, 1.352], [4.525, 0.186, 8.173], [10.543, 6.841, 0.564], [8.588, 3.844, 5.63], [9.323, 6.16, 9.502], [5.896, 4.349, 0.059], [5.213, 8.52, 7.319], [9.538, 3.269, 1.857], [0.023, 4.465, 0.035], [6.065, 10.709, 2.74], [2.315, 0.328, 6.806], [4.667, 4.009, 5.147], [1.131, 2.12, 9.088]], "Ti": [[2.46, 11.019, 4.99], [8.509, 7.125, 10.89], [0.161, 8.539, 0.137], [5.573, 7.882, 9.072], [6.582, 3.68, 4.957], [0.728, 3.183, 7.673], [8.958, 10.755, 10.228], [9.984, 5.002, 1.676], [8.916, 9.617, 2.071], [3.311, 9.192, 10.642], [6.031, 9.827, 1.159], [3.556, 5.732, 9.119], [9.851, 4.951, 4.957], [9.253, 9.788, 6.811], [0.11, 5.936, 9.777], [5.937, 4.039, 9.312], [5.653, 0.351, 9.581], [1.895, 4.791, 0.937], [0.457, 10.642, 2.927], [3.759, 9.743, 7.134], [5.019, 4.337, 1.694]]}}, "run_times": ["melt and quench on the learned potential PET-MAD-S 1.6 (with VASP's single points, to correct its pressure), 6 runs (98 to 103 atoms): 8,671 to 10,478 s each on 4 vCPUs (AMD EPYC).", "r²SCAN+rVV10 relaxation in VASP, 6 runs (98 to 103 atoms): 688 to 1,503 s each on 16 vCPUs (AMD EPYC, Intel Xeon).", "r²SCAN response to a field in VASP, 4 runs (98 to 103 atoms): 2,038 to 6,709 s each on 16 vCPUs (AMD EPYC).", "r²SCAN+rVV10 force constants in VASP, 4 runs (98 to 103 atoms): 1,049 to 1,714 s each on 16 vCPUs (AMD EPYC).", "r²SCAN+rVV10 elastic constants in VASP, 6 runs (98 to 103 atoms): 1,555 to 5,284 s each on 16 vCPUs (AMD EPYC, Intel Xeon).", "HSE06 levels in VASP, 4 runs (98 to 103 atoms): 459 to 934 s each on 16 vCPUs (AMD EPYC).", "r²SCAN optical spectrum in VASP, 4 runs (98 to 103 atoms): 831 to 1,784 s each on 16 vCPUs (AMD EPYC, Intel Xeon)."]}